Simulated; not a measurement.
{"formula": "MgMn4GaC2", "space_group": "P-6m2", "property": "magnetic ground state among collinear orders", "method": {"name": "r²SCAN", "program": "dft", "known_error": "On metals of V to Ni other than oxides and halides in our tests, it told rightly whether a magnet has a net moment or is an antiferromagnet in 82 of 96, made strong magnets' net moments 14% too large on average, and gave moments to 13 of 22 that have no magnetic order. Its competing phases and elements may have used any of our builds. Put on one zero, their energies agreed within 0.13 meV per atom in nine of ten, but about one magnetic run in fifty ended in another state."}, "notes": ["The moments are spins alone, and a site's is that within a sphere whose radius is about 0.4 of its atom's shortest bond.", "A label such as Mn1 counts that element's sites, in the structure's order.", "Plain r²SCAN's moments in the antiferromagnetic metals that we tested were about right where the measured ones are large, but 1 to 2 μB too high where those are about 2 μB or less. Plain r²SCAN also gives moments, small or large, to many metals that have no magnetic order."], "caution": "Some of these results are doubtful; see the notes after them.", "values": {"magnetic_order": "antiferromagnetic", "kind_of_order_is_decided_in_this_method": true, "net_moment_μB_per_formula_unit": 0.0, "site_moments_μB": {"Mn1": [2.55, -2.55], "Mn2": [2.48, -2.48], "C": [0.29, -0.29]}, "list_of_orders": [{"order": "the ground state's order (spins opposed in none of the Mn1–Mn2 pairs at 2.70 Å, all of the Mn1–Mn1 pairs at 4.11 Å and all of the Mn2–Mn2 pairs at 4.68 Å)", "energy_meV_per_magnetic_atom": -14.8}, {"order": "spins opposed in none of the Mn1–Mn2 pairs at 2.70 Å, all of the Mn1–Mn1 pairs at 4.11 Å and none of the Mn2–Mn2 pairs at 4.68 Å", "energy_meV_per_magnetic_atom": -9.9}, {"order": "spins opposed in none of the Mn1–Mn2 pairs at 2.70 Å, none of the Mn1–Mn1 pairs at 4.11 Å and all of the Mn2–Mn2 pairs at 4.68 Å", "energy_meV_per_magnetic_atom": -0.1}, {"order": "parallel spins", "energy_meV_per_magnetic_atom": 0}, {"order": "spins opposed in all of the Mn1–Mn2 pairs at 2.70 Å, all of the Mn1–Mn1 pairs at 4.11 Å and none of the Mn2–Mn2 pairs at 4.68 Å", "energy_meV_per_magnetic_atom": 103}]}, "structure": {"cell": {"a": 2.928, "c": 13.023}, "sites": [["Mg", "1a", 0, 0, 0], ["Mn", "2g", 0, 0, 0.3427], ["Mn", "2h", "1/3", "2/3", 0.1816], ["Ga", "1d", "1/3", "2/3", 0.5], ["C", "2i", "2/3", "1/3", 0.2596]], "relaxed_in": "r²SCAN", "starting_structure": "a calculated one from the Open Quantum Materials Database"}, "ground_state": {"method": "r²SCAN", "program": "dft", "energy_above_hull_meV_per_atom": 28}, "notes_on_the_results": {"notes": ["By their coarse meshes of k-points, the list's energies can be several meV off.", "Spins are parallel out to 3.98 Å, and opposed in all of the Mn1–Mn1 pairs at 4.10 Å and in all of the Mn2–Mn2 pairs at 4.73 Å. The spins form (001) layers 2.1 to 4.7 Å apart, two up and two down.", "This is the lowest state found from 24 collinear starts. The list's distances and energies, per Mn, are from rougher runs with fewer k-points, on the structure relaxed from parallel spins. With the two compared states relaxed and with the full k-points, this state lies 16.8 meV per Mn below parallel spins. The list leaves out further states, from +41 up."]}}